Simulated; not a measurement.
{"formula": "RbAgYBr5", "space_group": "C2/c", "property": "Bader charges", "method": {"name": "r²SCAN+rVV10, with Bader's analysis of the density", "program": "our DFT code", "known_error": "In our tests on over 100 crystals, our DFT code's and VASP's mean charges of an element differed by 0.01 e in the median, and by about 0.3 e at most, in perchlorates, where our DFT code's match a calculation with all the electrons."}, "notes": ["Sites are numbered by element in the order of the structure's list, and are given only where an element's atoms differ by 0.05 e or more.", "A Bader charge is not an oxidation state: in a salt it's usually smaller, and in an alloy it also counts how the atoms share the space.", "Our own script averages the atoms' charges, and gives any maximum of the density on a bond between two like atoms of a non-metal or metalloid to those atoms.", "The remaining notes are on the crystal's structure and ground state.", "r²SCAN+rVV10 puts Cu's and Ag's filled d levels too high, so such a compound's gap is typically 1 to 2 eV too narrow, and can close."], "structure": {"cell": {"a": 8.934, "b": 12.568, "c": 10.269, "beta": 107.94}, "sites": [["Rb", "4e", 0, 0.3631, 0.25], ["Ag", "4e", 0, 0.6718, 0.25], ["Y", "4a", 0, 0, 0], ["Br", "4e", 0, 0.0885, 0.25], ["Br", "8f", 0.1207, 0.1961, 0.6037], ["Br", "8f", 0.1919, 0.4311, 0.9668]], "relaxed_in": "r²SCAN+rVV10", "starting_structure": "a calculated one from the Alexandria database"}, "values": {"mean_charges_e": {"Rb": 0.86, "Ag": 0.5, "Y": 2.1, "Br": -0.69}, "charges_of_unlike_sites_e": {"Br1": -0.73, "Br2": -0.68, "Br3": -0.68}, "mean_basin_volumes_Å3": {"Rb": 29.6, "Ag": 25.1, "Y": 14.8, "Br": 40.6}}, "ground_state": {"method": "r²SCAN+rVV10", "program": "our DFT code", "energy_above_hull_meV_per_atom": 48, "magnetic_order": "none"}, "run_times": {"this_property": ["Our DFT code, r²SCAN+rVV10 single point with Bader charges (16 atoms, 84 k-points): 9 s on 16 vCPUs (AMD EPYC)."]}}